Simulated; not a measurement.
{"formula": "Ca4Sb2Te", "space_group": "I-42d", "property": "electric field gradients and quadrupole couplings", "method": {"name": "r²SCAN+rVV10", "program": "dft", "known_error": "In our tests on 74 crystals, 83 quadrupole couplings of various elements lay typically 10% from the measured ones, and within 25% four times in five, though small ones can be far off."}, "notes": ["The gradients are for atoms at rest. Vzz is the tensor's principal value of largest size. A coupling is the size of eQVzz/h, for the isotope's tabulated quadrupole moment Q (Stone, IAEA, INDC(NDS)-0833, 2021).", "Spin–orbit coupling is left out, which can move the gradients at and beside Sb and Te. In our tests it moved some heavy elements' by next to nothing, and Bi's in Bi₂Se₃ by over half.", "The remaining notes are on the crystal's structure and ground state.", "The gap in r²SCAN+rVV10 is typically 20 to 30% too narrow, by our tests.", "With spin–orbit coupling a gap in r²SCAN+rVV10 is usually too narrow, so it needn't be nearer the real one than the gap without."], "structure": {"cell": {"a": 9.439, "c": 9.434}, "sites": [["Ca", "16e", 0.0753, 0.1745, 0.3075], ["Sb", "8d", 0.3686, 0.25, 0.125], ["Te", "4a", 0, 0, 0]], "relaxed_in": "r²SCAN+rVV10", "starting_structure": "a calculated one from the Alexandria database"}, "values": {"sites": {"Ca": {"Vzz_1e21_V_per_m2": -1.26, "asymmetry": 0.31, "isotope": "43Ca", "quadrupole_coupling_size_MHz": 1.24, "highest_NQR_line_MHz": 0.264}, "Sb": {"Vzz_1e21_V_per_m2": 5.16, "asymmetry": 0.72, "Vzz_axis": "at right angles to c", "isotope": "121Sb", "quadrupole_coupling_size_MHz": 67.8, "highest_NQR_line_MHz": 18.8}, "Te": {"Vzz_1e21_V_per_m2": 5.42, "asymmetry": 0.0}}}, "ground_state": {"method": "r²SCAN+rVV10", "program": "dft", "energy_above_hull_meV_per_atom": 0, "magnetic_order": "none"}, "notes_on_the_results": {"notes": ["By Löwdin's projections, Sb's p orbital along the axis of Vzz holds 1.41 electrons, and the two across it 1.44 each on average. These counts move charge from anions to cations, so they compare only between sites with like neighbours, and to about 0.03 electron. In our tests an imbalance of under 0.2 electron followed the gradient poorly."]}, "run_times": {"this_property": ["r²SCAN+rVV10 single point with electric field gradients (14 atoms, 5×5×5 k-mesh): 34 s on 4 vCPUs (AMD EPYC).", "r²SCAN+rVV10 single point (14 atoms, 5×5×5 k-mesh): 53 s on 4 vCPUs (AMD EPYC).", "Together these used 5.8 vCPU-minutes."]}}